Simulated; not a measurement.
{"formula": "TiRh", "space_group": "P4/mmm", "property": "relaxed structure and ground state", "method": {"name": "r²SCAN", "program": "VASP 6.6.1", "in_general": "The crystal is relaxed with density functional theory in VASP, a plane-wave PAW code, using r²SCAN, a meta-GGA functional, with spin. DFT starts from a learned potential's guess (PET-MAD or PET-OMat) where that lies near the starting structure, and from the starting structure too where the guess goes far. A few collinear magnetic orders are tried wherever a moment survives, and the relaxation keeps the starting symmetry unless such an order lowers it. All this is at 0 K, for perfectly ordered crystals, without zero-point energy, spin–orbit coupling, a Hubbard U or long-range dispersion forces. VASP gives the energies, forces and stresses, and our own optimiser moves the atoms and the cell, with the stress corrected for the finite cutoff."}, "values": {"volume_Å3_per_atom": 14.73, "density_g_per_cm3": 8.5, "formation_energy_eV_per_atom": -0.795, "cohesive_energy_eV_per_atom": 5.84, "band_gap_eV": 0.0, "magnetic_order": "antiferromagnetic", "net_spin_moment_μB_per_formula_unit": 0.0, "largest_atomic_spin_moment_μB": 0.28}, "structure": {"cell": {"a": 2.943, "c": 3.402}, "sites": [["Ti", "1a", 0, 0, 0], ["Rh", "1d", 0.5, 0.5, 0.5]], "relaxed_in": "r²SCAN", "starting_structure": "a calculated one from the Materials Project", "before_relaxation": {"space_group": "P4/mmm", "cell": {"a": 2.941, "c": 3.411}, "sites": [["Ti", "1a", 0, 0, 0], ["Rh", "1d", 0.5, 0.5, 0.5]]}}, "notes_on_the_results": {"notes": ["Relaxed TiRh: space group P4/mmm, 2 atoms in the primitive cell, 14.73 Å³ per atom, 8.50 g/cm³", "Neighbours: Ti has 8 Rh at 2.69 Å and 6 Ti (4 at 2.94 and 2 at 3.40 Å). Rh has 8 Ti at 2.69 Å and 4 Rh at 2.94 Å [cuboctahedron].", "Formation energy: −0.795 eV per atom, from ω-Ti (space group P6/mmm, lower in r²SCAN than its usual form) and fcc Rh (space group Fm-3m).", "Magnetism: undecided, since the lowest states are too close to rank with confidence. The results here are for one of them, which is antiferromagnetic, with no net moment. Spins are parallel out to 2.94 Å, and opposed in all of the Ti–Ti pairs at 3.40 Å and in none at 4.16 Å. The spins form alternating (001) layers, 3.4 Å apart. The moments within atomic spheres, whose radii are about 0.4 of each atom's shortest bond and so grow with it, are Ti ±0.28 μB. DFT often gives a metal weak moments that the real one lacks, so these may not be real.", "This is the lowest state found from eight collinear starts. On the structure relaxed from parallel spins, rougher runs with fewer k-points give the states these energies in meV per Ti, by the share of Ti–Ti pairs that are opposed: this order (all at 3.37 Å), −2.2; no moments, 0. With each relaxed and with the full k-points, this state lies 3.1 meV per Ti below the state without moments.", "Band gap (r²SCAN): none, so it is a metal. The density of states at the Fermi level, averaged over about 0.1 eV, is 1.11 per eV per atom."]}, "run_times": {"this_calculation": ["VASP, r²SCAN single point, 12 runs (light settings): from 24 s (2 atoms, 1,296 k-points) to 4.4 min (4 atoms, 686 k-points, spin-polarised) on 4 vCPUs, summing to 18 min.", "The learned potential PET-OMat, finite-difference Hessian to precondition DFT's relaxation, 4 runs: from 7 s to 9 s (both of those: 2 atoms) on 4 vCPUs (AMD EPYC), summing to 33 s.", "VASP, r²SCAN relaxation, 4 runs (3 steps): from 92 s (2 atoms, 3,600 k-points) to 5.3 min (4 atoms, 1,800 k-points, spin-polarised) on 16 vCPUs, summing to 11 min.", "VASP, r²SCAN single point with band energies (4 atoms, 1,800 k-points, bands at 198 k-points, spin-polarised): 4.9 min on 16 vCPUs (Intel Xeon).", "Together these used 5.6 vCPU-hours."]}}